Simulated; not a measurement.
{"formula": "BaAgP3O9", "space_group": "P2_12_12_1", "property": "Pockels effect", "method": {"name": "r²SCAN perturbation theory for χ⁽²⁾, the Raman tensors, the Born charges and the vibrations at Γ, in a clamped cell at 0 K and at low optical frequency", "program": "The DFT code, with our own scripts for combining those by Veithen, Gonze and Ghosez's formula", "known_error": "In our tests on ten bulk crystals with gaps over 1.5 eV in r²SCAN, a main entry was typically 16% from the measured one and 0.6 to 1.3 times it, but three or four times off against films of AlN and GaN, and other entries were rougher."}, "notes": ["r is in Voigt's notation, with x, y and z along a, b and c. Symmetry gives the entries that aren't listed, and all change sign in the inverted crystal.", "Each largest value is over all polarisations of the light and directions of the field. The field's sense, which isn't given, is the one that makes r positive, and its parts' signs follow that.", "A field E changes the refractive index n by −n³rE/2.", "The remaining notes are on the crystal's structure and ground state.", "r²SCAN puts Cu's and Ag's filled d levels too high, so such a compound's gap is typically 0.8 to 1.5 eV too narrow, and can close."], "structure": {"cell": {"a": 5.91, "b": 11.113, "c": 12.358}, "sites": [["Ag", "4a", 0.1029, 0.0166, 0.3665], ["Ba", "4a", 0.0958, 0.3904, 0.4187], ["P", "4a", 0.0896, 0.2956, 0.6854], ["P", "4a", 0.1055, 0.6537, 0.6432], ["P", "4a", 0.1113, 0.9138, 0.6317], ["O", "4a", -0.0075, 0.0627, 0.9308], ["O", "4a", 0.0139, 1.001, 0.5526], ["O", "4a", 0.0837, 0.1797, 0.763], ["O", "4a", 0.0766, 0.4021, 0.7732], ["O", "4a", 0.1062, 0.7815, 0.5806], ["O", "4a", 0.1154, 0.7979, 0.886], ["O", "4a", 0.1633, 0.0587, 0.1796], ["O", "4a", 0.1733, 0.3673, 0.1978], ["O", "4a", 0.1886, 0.6994, 0.1287]], "relaxed_in": "r²SCAN", "starting_structure": "a measured one from the Crystallography Open Database"}, "values": {"largest_r_pm_per_V": 0.11, "largest_n3r_pm_per_V": 0.5, "largest_n3r_over_the_permittivity_along_the_field_pm_per_V": 0.07, "of_the_largest_r": {"light_polarised": "at θ = 45° from z and φ = 90° from x", "field": "along a", "electrons_part_pm_per_V": 0.06, "ions_part_pm_per_V": 0.05, "clamped_permittivity_along_the_field": 6.98, "vibrations_that_give_most": [{"frequency_cm-1": 115, "part_pm_per_V": -0.1, "kinetic_energy": "60% on O, 23% on P and 16% on Ba"}]}, "r_pm_per_V": {"r41": -0.11, "r52": -0.09, "r63": -0.03}, "electrons_parts_pm_per_V": {"r41": -0.06, "r52": -0.06, "r63": -0.06}, "ions_parts_pm_per_V": {"r41": -0.05, "r52": -0.02, "r63": 0.04}, "refractive_indices_for_light_polarised": {"along a": 1.632, "along b": 1.633, "along c": 1.639}}, "ground_state": {"method": "r²SCAN", "program": "dft", "energy_above_hull_meV_per_atom": 0, "magnetic_order": "none"}, "notes_on_the_results": {"notes": ["The electrons' response keeps r²SCAN's own gap, which is about 3.7 eV on its k-mesh, though a mesh can miss the band edges. The cell is clamped, as above its acoustic resonances, so the part that a piezoelectric strain adds is left out.", "An assumed error of 0.06 eV/Å² in the force constants could change the largest r by about 0.03 pm/V.", "The product n³r is largest for about the same light and field as r.", "The ratio of n³r to the clamped permittivity along the field is largest for about the same light and field as r."]}, "run_times": {"this_property": ["r²SCAN DFPT Raman tensors and χ⁽²⁾ with their ground state (56 atoms, 4 k-points, 24-point k-mesh for the density and further k-points of its own for the field's response): 6.4 min on 16 vCPUs (Intel Xeon).", "r²SCAN DFPT Γ-point phonons, permittivity and Born charges with their ground state (56 atoms, 12 k-points, further k-points of its own for the field's response): 6.8 min on 16 vCPUs (AMD EPYC).", "Together these used 3.5 vCPU-hours."]}}